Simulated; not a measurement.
{"formula": "AuSbTe", "space_group": "P2_1/c", "property": "Mössbauer parameters", "of": {"nucleus": "121Sb"}, "method": {"name": "r²SCAN+rVV10", "program": "dft", "known_error": "These runs use's own PAW data, which differ from the ground state's."}, "notes": ["The parameters are for atoms at rest. Velocities are for the γ ray of 37.13 keV. The coupling is eQVzz, for the ground level's tabulated quadrupole moment Q of −543 mb (Stone, IAEA, INDC(NDS)-0833, 2021).", "Spin–orbit coupling is left out, which can move the gradients at and beside Au, Sb and Te. In our tests it moved some heavy elements' by next to nothing, and Bi's in Bi₂Se₃ by over half."], "caution": "The crystal's structure or ground state is in some doubt; see the notes after the results.", "structure": {"cell": {"a": 6.491, "b": 8.512, "c": 6.478, "beta": 101.37}, "sites": [["Au", "4e", 0.245, 0.011, 0.2368], ["Sb", "4e", 0.3719, 0.1144, 0.6316], ["Te", "4e", 0.1647, 0.6108, 0.336]], "relaxed_in": "r²SCAN+rVV10", "starting_structure": "a calculated one from the Alexandria database"}, "values": {"sites": {"Sb": {"isomer_shift_mm_per_s": -2.77, "quadrupole_coupling_mm_per_s": -9.09, "Vzz_1e21_V_per_m2": 20.7, "asymmetry": 0.23, "Vzz_axis": "at 74° to its shortest bond (to Au)"}}}, "ground_state": {"method": "r²SCAN+rVV10", "program": "dft", "energy_above_hull_meV_per_atom": 39, "magnetic_order": "none"}, "notes_on_the_results": {"notes": ["By Löwdin's projections in the DFT code, Sb's valence shell holds 1.85 s and 3.17 p electrons, of which the p orbital along the axis of Vzz holds 0.88 electrons, and the two across it 1.15 each on average. These counts move charge from anions to cations, so they compare only between sites with like neighbours, and to about 0.03 electron. In our tests such counts followed large changes of a gradient, but not always those of about 10%. In a few test crystals an s electron was worth about −19 mm/s of shift, and a p electron +1.", "The isomer shift is against InSb, from the density at the nucleus by a straight line that is fitted to the measured shifts of 16 sites. How well it ranks similar crystals hasn't been tested.", "The remaining notes are on the crystal's structure and ground state.", "The crystal lies 39 meV per atom above another structure of this formula, one from OQMD in space group C2/c.", "The ground state's bands, in r²SCAN+rVV10, touch or overlap only slightly, and that functional can close a real gap."]}, "run_times": {"this_property": ["r²SCAN+rVV10 single point with electric field gradients (12 atoms, 512 k-points): 50 s on 16 vCPUs (Intel Xeon).", "r²SCAN+rVV10 single point with electric field gradients on a coarser k-mesh as a check (12 atoms, 240 k-points): 48 s on 4 vCPUs (Intel Xeon).", "r²SCAN+rVV10 single point (12 atoms, 120 k-points): 26 s on 16 vCPUs (Intel Xeon).", "Together these used 23 vCPU-minutes."]}}